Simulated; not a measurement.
{"formula": "NdNi2In", "space_group": "Pmma", "property": "optical response and colour of a metal", "method": {"name": "r²SCAN", "program": "our DFT code", "known_error": "In our tests on 21 metals, its reflectance near 633 nm missed the measured one by 4 percentage points in the median, but by 19 to 28 in copper, TiN and AuAl₂, and in an earlier test by 38 in VN."}, "notes": ["The spectrum is that of independent particles, without local fields or spin–orbit coupling. The free electrons' damping isn't calculated, but taken as 0.1 eV. The transitions between bands are smeared by 0.1 eV, and their lifetimes, which would smooth peaks and dips, are left out.", "A reflectance is a flat surface's at normal incidence, and the colour is that of its mirror reflection in daylight. They and ε are means over polarisations. The film is free-standing and has that mean ε, and the sunlight is AM1.5G. The sphere is far smaller than the wavelength, and a value for a range is a mean over photon energy.", "The 4f electrons of Nd are held in the core, so every transition from or to them is missing.", "The lowest plasmon is taken as the first energy at which ε₁ rises through zero with an ε₂ under 2, or under 5 if that zero is sharp. The strongest peak of energy loss can lie far higher. Over 8 eV ε₁ often grazes zero, so the plasmon can be many eV wide, and another zero could have counted. Its energy hasn't been tested against measurement.", "The remaining notes are on the crystal's structure and ground state.", "Nd is calculated as trivalent, with its 4f electrons held in the core, so their moment and levels are left out. Its PAW file is pslibrary's, regenerated with an added f projector that was set by agreement with VASP."], "values": {"unscreened_plasma_energy_of_free_electrons_eV": 3.73, "least_unscreened_plasma_energy_over_polarisations_eV": 3.26, "polarisation_of_plasmon_and_onset": "along b", "lowest_plasmon_eV": 12.47, "interband_onset_eV": null, "reflectance_percent": {"450 nm": 54, "550 nm": 55, "633 nm": 54, "650 nm": 55}, "permittivity_at_633_nm": {"ε1": -2.1, "ε2": 18}, "interband_ε2": {"0.5 eV": 83, "0.75 eV": 55, "1 eV": 40, "1.25 eV": 31, "1.5 eV": 22, "2 eV": 18, "3 eV": 11, "5 eV": 6.4}, "plasmonic_quality_−ε1/ε2_at_633_nm": 0.12, "colour_CIELAB": {"L*": 79, "a*": -1, "b*": 0, "C*": 1}, "sunlight_absorbed_by_an_opaque_piece_percent": 39, "daylight_through_a_10_nm_film_percent": 24, "width_of_hyperbolic_range_eV": 0.0, "absorption_of_a_small_sphere_in_water_um2_per_um3": {"400 to 700 nm": 18, "700 to 1350 nm": 5.4}, "mean_interband_ε2_from_800_to_2500_nm": 43}, "structure": {"cell": {"a": 5.172, "b": 4.051, "c": 7.104}, "sites": [["Nd", "2e", 0.25, 0, 0.2748], ["Ni", "2b", 0, 0.5, 0], ["Ni", "2e", 0.25, 0, 0.895], ["In", "2f", 0.25, 0.5, 0.6603]], "relaxed_in": "r²SCAN", "starting_structure": "a calculated one from the Materials Project"}, "ground_state": {"method": "r²SCAN", "program": "our DFT code", "energy_above_hull_meV_per_atom": 0, "magnetic_order_without_4f_moments": "none"}, "notes_on_the_results": {"notes": ["The free electrons' plasma energy is 3.73 eV (3.9 along a, 4.0 along b and 3.3 along c). The plasmon is given for light polarised along b, where the crystal conducts best. With the transitions between bands, the lowest plasmon lies at 12.47 eV, where that polarisation's ε₁ rises through zero and ε₂, with the free electrons' part, is 0.87.", "For light polarised along b, the ε₂ of the transitions between bands is already over 1 at 0.3 eV, the lowest energy that is looked at, so no onset is given. A clear window, in which it stays under 1 just above the plasmon, is looked for only where the plasmon lies under 5 eV.", "At 633 nm, by axis, ε is −3.8 + 20i along a, −3.6 + 16i along b and 1.1 + 18i along c. Depending on the polarisation, it reflects 58% along a, 55% along b and 51% along c, a contrast of 7 points.", "The absorption of a small sphere of it in water has no strong, clear peak between 0.5 and 5 eV, but rises to 82 μm² per μm³ by 5 eV. The sphere's plasmon needs ε₁ near −3.5 and a small ε₂.", "From 1.87 eV to 2.42 eV, ε₁ is negative for one polarisation and positive for another. But to count as hyperbolic it has to be larger in size than ε₂ in both, and no such range is 0.05 eV wide. Within that stretch it comes nearest at 2.24 eV, where ε is −4.0 + 18i along a, −4.3 + 16i along b and 3.5 + 20i along c."]}, "run_times": {"this_property": ["Our DFT code, r²SCAN single point with independent-particle optics (8 atoms, 378 k-points, 74 empty bands): 24 min on 4 vCPUs (AMD EPYC)."]}}